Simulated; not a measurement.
{"step": "Si–H + HCl → Si–Cl + H₂", "site": "a dangling bond on Si, backed by three Si", "place": "0.6 Å into the Si from interface 1, the upper (001) face of Si under HfSiO₄", "stack": "HfSiO₄ on Si(001)", "series": ["a molecule that takes the H off one passivated site (at H114, a dangling bond on Si, backed by three Si) in a stack of HfSiO₄ on Si(001), by the molecule", "the step X–H + HCl → X–Cl + H₂ (X is the site's own atom), at the dangling bonds in a stack of HfSiO₄ on Si(001)"], "model": "The clean cell has 234 atoms and is 10.9 × 10.9 Å in the plane. It repeats 17 Å of Si and 16 Å of amorphous HfSiO₄, with no vacuum. The cell is a periodic stack of 17 Å of Si(001), at its own r²SCAN lattice in the plane, and 16 Å of amorphous HfSiO₄, of about 5.5 g/cm³. The channel's two faces have 24 Si–O and 4 Si–H bonds, and 2 Si–Si between their own atoms. The film has just enough oxygen to close every shell. The learned potentials NEP89 and PET-MAD melted the film and cooled it over about 160 ps, with restraints that kept the faces' chosen bonds, the layers and a small dipole, and kept it from crystallising. It was chosen from several such quenches for a clean gap and a weak field in the channel, in r²SCAN. r²SCAN made and undid 24 defects in it, to let it settle, and relaxed its atoms and its period. A real interface has many local structures, and this is only one model.", "method": "Plane-wave PAW DFT in our DFT code, with waves that fade out about a cutoff of 510 eV and end at 561, the one k-point (¼, ¼, ¼) and 0.01 eV of Gaussian smearing. A model of springs sketched routes for this step, with its possible partners and the sides from which they meet. A learned potential followed those, and proposed 2 routes. The meta-GGA r²SCAN took a single point at each one's top, and relaxed the ends of each, with all atoms free in a fixed lattice. It ran a climbing-image nudged elastic band of five inner images on 1 of them. The screened hybrid HSE06 then relaxed that route's ends and band again. The values in the double range-separated hybrid HISS are single points on HSE06's structures. The values in r²SCAN+rVV10 and the GGA RPBE are single points on r²SCAN's structures. The periodic images of each stage's fitted dipole are removed by this study's own model of layered dielectrics. Every functional's start, top and end were solved with a search for lower electronic states. This is one step at one site of one model, and another mechanism can be lower. The energies have no vibrations, tunnelling or temperature.", "known_errors": "Against 10 measured activation energies of H₂'s reaction with dangling bonds and of the H's loss, with zero-point terms, HSE06 was 0.35 eV off on average (16% of their size). That missed our marks, but beat predicting no change between like cases. The others' mean misses were: HISS 0.36 eV (17%), r²SCAN 0.39 eV (18%). At the Si and Ge of a channel, its barriers counted from H₂ in the gas were on average 0.33 eV too low (21%), and its energies to free an H atom 0.48 eV too high (18%). Some of the measured barriers count from H₂ dissolved in the oxide, which could move that first error by 0.1 eV (6%) either way. Those are all in Si, SiGe, SiC or SiO₂, and no other material's, passivant's or step's energy was checked. In 162 cases drawn at random, a wider search from another seed found a top over 0.1 eV lower in r²SCAN for 11, by up to 1.05 eV (65% of its barrier). In 124 cases, VASP's r²SCAN barrier on the same structures differed by 0.01 eV on average (0.9%). A site alone was relaxed once from the clean stack's structure, with no search for lower forms. ", "conventions": "The reaction energy is the end's less the start's. Each is this route's own local minimum, with the reactants or the products side by side, and their lowest form can lie well under it. Atoms keep their numbers in the clean stack, but for added ones and the site's own H, which follow those, and z runs across the layers. Each near atom is given in one periodic image, so a bond may cross the cell's edge. An IAO charge is an atom's charge in our DFT code's intrinsic atomic orbitals.", "bonds_in_HSE06": {"broken": ["Si103–H235", "Hf134–Cl236", "Cl236–H237"], "formed": ["Si103–Cl236", "H235–H237"]}, "barrier_eV": {"HSE06": 0.45, "HISS": 0.52, "r²SCAN": 0.41, "r²SCAN+rVV10": 0.41, "RPBE": 0.31}, "reverse_barrier_eV": {"HSE06": 1.2, "HISS": 1.26, "r²SCAN": 1.18, "r²SCAN+rVV10": 1.18, "RPBE": 1.16}, "reaction_energy_eV": {"HSE06": -0.75, "HISS": -0.75, "r²SCAN": -0.77, "r²SCAN+rVV10": -0.77, "RPBE": -0.84}, "eV over the neutral passivated site alone and HCl in the gas": {"start": {"HSE06": 1.02, "HISS": 0.94, "r²SCAN": 0.74, "r²SCAN+rVV10": 0.42, "RPBE": 1.65}, "top": {"HSE06": 1.47, "HISS": 1.46, "r²SCAN": 1.16, "r²SCAN+rVV10": 0.83, "RPBE": 1.97}, "end": {"HSE06": 0.27, "HISS": 0.19, "r²SCAN": -0.03, "r²SCAN+rVV10": -0.35, "RPBE": 0.81}}, "eV over the neutral passivated site alone and H₂ in the gas": {"start": {"HSE06": 0.94, "HISS": 0.9, "r²SCAN": 0.9, "r²SCAN+rVV10": 0.79, "RPBE": 1.3}, "top": {"HSE06": 1.39, "HISS": 1.42, "r²SCAN": 1.31, "r²SCAN+rVV10": 1.2, "RPBE": 1.61}, "end": {"HSE06": 0.2, "HISS": 0.16, "r²SCAN": 0.13, "r²SCAN+rVV10": 0.02, "RPBE": 0.45}}, "reaction_energy_between_the_separated_parts_eV": {"HSE06": 0.08, "HISS": 0.04, "r²SCAN": -0.15, "r²SCAN+rVV10": -0.37, "RPBE": 0.36}, "agreement_of_the_functionals": {"spread_of_the_barrier": "0.21 eV, or 47% of HSE06's barrier", "all_give_the_reaction_energy_one_sign": true}, "paths": {"HSE06": {"distance_along_it_angstrom": [0.0, 1.07, 1.81, 2.61, 3.35, 4.11, 4.82], "uncorrected_energy_eV": [0.0, 0.47, 0.32, -0.18, -0.52, -0.69, -0.75], "lengths_angstrom": {"Si103–H235": [1.5, 1.73, 1.97, 2.38, 2.71, 2.95, 3.15], "Si103–Cl236": [3.19, 2.83, 2.45, 2.19, 2.12, 2.08, 2.07], "Hf134–Cl236": [2.82, 2.6, 2.71, 2.95, 3.16, 3.39, 3.58], "H235–H237": [1.43, 0.83, 0.77, 0.75, 0.74, 0.75, 0.75], "Cl236–H237": [1.3, 1.92, 2.19, 2.39, 2.6, 2.85, 3.06]}}, "r²SCAN": {"distance_along_it_angstrom": [0.0, 1.07, 1.82, 2.55, 3.31, 4.03, 4.79], "uncorrected_energy_eV": [0.0, 0.43, 0.25, -0.2, -0.54, -0.71, -0.77], "lengths_angstrom": {"Si103–H235": [1.5, 1.74, 1.98, 2.36, 2.71, 2.95, 3.2], "Si103–Cl236": [3.19, 2.83, 2.43, 2.21, 2.13, 2.09, 2.08], "Hf134–Cl236": [2.82, 2.6, 2.72, 2.91, 3.12, 3.33, 3.49], "H235–H237": [1.39, 0.83, 0.76, 0.75, 0.74, 0.74, 0.74], "Cl236–H237": [1.32, 1.92, 2.21, 2.42, 2.64, 2.89, 3.12]}}}, "hydrogen's_vibrations_in_r²SCAN": {"moving_atoms_with_all_others_held": ["H235", "H237"], "harmonic_modes_per_cm": {"start": [519, 573, 611, 948, 2018, 2390], "top": ["127i", 350, 713, 920, 1259, 3016], "end": [212, 316, 356, 407, 474, 4356]}, "zero_point_energy_to_add_eV": {"barrier": {"H": -0.05, "D": -0.035}, "reverse_barrier": {"H": 0.009, "D": 0.006}, "reaction_energy": {"H": -0.058, "D": -0.041}}}, "rates": {"about": "Estimates as (kT/h) exp(−barrier/kT), with any zero-point term above, and with no entropy or tunnelling. They are for atoms that already lie as at that end, so the supply of a reactant isn't in them. A barrier under 0.15 eV has none, nor has a path with no top between its ends, or an end that is held or that lies over a dip. The isotope ratio is from the harmonic partition functions of the modes above. An error of 0.1 eV is a factor of 18 at 125 °C, and of 6 at 400 °C.", "forward at 125 °C": {"log10_per_second": {"HSE06": 7.9, "HISS": 7.0, "r²SCAN": 8.4, "r²SCAN+rVV10": 8.4, "RPBE": 9.6}, "spread_in_decades": 2.6, "rate_over_that_with_D_for_every_moving_H": 1.6}, "forward at 400 °C": {"log10_per_second": {"HSE06": 10.2, "HISS": 9.6, "r²SCAN": 10.5, "r²SCAN+rVV10": 10.5, "RPBE": 11.2}, "spread_in_decades": 1.6, "rate_over_that_with_D_for_every_moving_H": 1.5}, "reverse at 125 °C": {"log10_per_second": {"HSE06": -2.4, "HISS": -3.1, "r²SCAN": -2.1, "r²SCAN+rVV10": -2.1, "RPBE": -1.9}, "spread_in_decades": 1.2, "rate_over_that_with_D_for_every_moving_H": 1.7}, "reverse at 400 °C": {"log10_per_second": {"HSE06": 4.1, "HISS": 3.6, "r²SCAN": 4.2, "r²SCAN+rVV10": 4.2, "RPBE": 4.4}, "spread_in_decades": 0.8, "rate_over_that_with_D_for_every_moving_H": 1.7}}, "electrons_in_HSE06": {"gap of Si, eV": 1.13, "start": {"iao_charges": {"H235": -0.08, "Cl236": -0.07, "H237": 0.2, "Si103": 0.06}}, "top": {"iao_charges": {"H235": 0.04, "Cl236": -0.38, "H237": 0.16, "Si103": 0.23}}, "end": {"iao_charges": {"H235": -0.05, "Cl236": -0.24, "H237": 0.05, "Si103": 0.27}}}, "ends_in_HSE06": {"start": [{"atom": "H235", "bonds_angstrom": {"Si103": 1.501}}, {"atom": "Cl236", "bonds_angstrom": {"H237": 1.305, "Hf134": 2.823}, "bond_angles_degrees": [96.4]}, {"atom": "H237", "bonds_angstrom": {"Cl236": 1.305}}, {"atom": "Si103", "bonds_angstrom": {"H235": 1.501, "Si92": 2.307, "Si93": 2.354, "Si104": 2.421}, "bond_angles_degrees": [97.8, 106.6, 109.8, 110.2, 113.9, 118.3]}], "end": [{"atom": "H235", "bonds_angstrom": {"H237": 0.746}}, {"atom": "Cl236", "bonds_angstrom": {"Si103": 2.065}}, {"atom": "H237", "bonds_angstrom": {"H235": 0.746}}, {"atom": "Si103", "bonds_angstrom": {"Cl236": 2.065, "Si93": 2.323, "Si92": 2.363, "Si104": 2.377}, "bond_angles_degrees": [97.7, 97.8, 107.0, 112.8, 114.9, 125.5]}]}, "near_atoms_in_HSE06_angstrom": {"start": {"H237": [0.68, -0.01, 0.43], "H235": [-0.45, 0.18, -0.43], "Si103": [0.27, 0.45, -1.72], "Cl236": [1.72, -0.63, 0.9], "O135": [-0.98, -0.56, 2.05], "O209": [-1.12, 2.11, 1.84], "Si127": [-1.77, 0.77, 2.52], "Si93": [1.29, -1.45, -2.66], "Si104": [2.02, 2.09, -1.37], "Si92": [-1.49, 1.43, -2.86], "O115": [2.35, 2.17, 0.22], "Si191": [-1.01, -1.99, 2.8], "O215": [-0.17, -3.16, 2.01], "Hf134": [2.94, 1.63, 2.07], "O109": [-2.89, -2.63, 0.13], "O202": [1.77, 0.66, 3.51], "O203": [-3.33, 0.65, 2.1], "O111": [-3.17, 2.61, 0.02], "Si100": [-2.57, 3.0, -1.44], "Si102": [3.06, -2.57, -1.43], "O183": [3.19, -2.04, 2.38], "O106": [4.11, -1.36, -1.05], "O113": [2.97, -3.46, -0.09], "Si98": [-3.28, -3.1, -1.37], "O171": [4.57, 0.25, 1.79], "Si88": [2.54, -0.12, -4.21], "Si87": [-0.13, 2.77, -4.2], "O110": [-4.99, 0.64, -0.59], "Hf178": [-4.68, 1.57, 1.07], "Si89": [-4.23, -1.48, -2.84], "Si162": [4.55, -1.23, 2.55]}, "top, those over 0.1 Å from the start": {"H237": [0.0, 0.0, 0.0], "H235": [-0.69, 0.11, -0.46], "Si103": [0.43, 0.49, -1.72], "Cl236": [1.78, -0.29, 0.64], "Si104": [2.1, 2.22, -1.37], "O115": [2.41, 2.45, 0.19]}, "end, those over 0.1 Å from the start": {"H237": [-2.32, -0.53, -0.16], "H235": [-2.34, 0.11, -0.56], "Si103": [0.59, 0.34, -1.69], "Cl236": [0.72, -0.43, 0.23], "O135": [-1.16, -0.54, 2.16], "O209": [-1.22, 2.14, 1.99], "Si127": [-1.91, 0.81, 2.63], "Si93": [1.44, -1.5, -2.82], "Si104": [2.18, 2.09, -1.44], "Si92": [-1.34, 1.3, -2.65], "O115": [2.44, 2.11, 0.17], "Si191": [-1.16, -1.98, 2.86], "O215": [-0.29, -3.12, 2.04], "Hf134": [2.9, 1.73, 2.07], "O202": [1.72, 0.67, 3.41], "O203": [-3.48, 0.75, 2.2], "O183": [3.01, -1.92, 2.23], "O171": [4.47, 0.33, 1.73], "Si88": [2.68, -0.14, -4.29], "Si87": [-0.05, 2.68, -4.09], "Si162": [4.4, -1.16, 2.46]}}, "run_times": ["r²SCAN relaxation in our DFT code (234 atoms): 97 s on 16 vCPUs (AMD EPYC).", "r²SCAN single point with a search for lower states in our DFT code, 5 runs (234 to 236 atoms): 191 to 433 s each on 16 vCPUs (AMD EPYC, AMD EPYC 9755).", "sketches of the reaction's routes from a model of springs: 5 s on 2 vCPUs (AMD EPYC).", "searches for saddles and their ends with a learned potential, and not DFT (236 atoms): 152 s on one shared H100.", "r²SCAN single point in our DFT code, 2 runs (236 atoms): 46 to 123 s each on 16 vCPUs (AMD EPYC, Intel Xeon).", "r²SCAN relaxation of a reaction's end in our DFT code, 5 runs (234 to 236 atoms): 93 to 237 s each on 16 vCPUs (AMD EPYC, AMD EPYC 9755, Intel Xeon).", "r²SCAN elastic band in our DFT code (236 atoms): 2,583 s on 16 vCPUs (Intel Xeon).", "HSE06 relaxation in our DFT code (234 atoms): 419 s on 16 vCPUs (AMD EPYC).", "HSE06 single point with a search for lower states in our DFT code (234 atoms): 46 s on one H200.", "HSE06 relaxation of a reaction's end in our DFT code (236 atoms): 434 s on 16 vCPUs (AMD EPYC).", "HSE06 relaxation of a reaction's end in our DFT code, 2 runs (234 to 236 atoms): 19 to 21 s each on one H100.", "HSE06 elastic band in our DFT code (236 atoms): 98 s on one H100.", "HSE06 single point with a search for lower states in our DFT code, 3 runs (236 atoms): 49 to 50 s each on one H100.", "HSE06 single point with a search for lower states in our DFT code (234 atoms): 3,114 s on 32 vCPUs (Intel Xeon).", "HISS single point with a search for lower states in our DFT code, 4 runs (234 to 236 atoms): 68 to 94 s each on one H100.", "HISS single point with a search for lower states in our DFT code (234 atoms): 1,166 s on 32 vCPUs (AMD EPYC).", "RPBE single point with a search for lower states in our DFT code, 5 runs (234 to 236 atoms): 96 to 193 s each on 16 vCPUs (AMD EPYC, Intel Xeon).", "r²SCAN+rVV10 single point with a search for lower states in our DFT code, 5 runs (234 to 236 atoms): 135 to 193 s each on 16 vCPUs (AMD EPYC).", "r²SCAN displacements of hydrogen in our DFT code, 3 runs (236 atoms): 320 to 543 s each on 16 vCPUs (AMD EPYC, Intel Xeon)."]}